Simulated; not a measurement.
{"formula": "C12H14Cl2O4", "space_group": "C2/c", "property": "spin–orbit splittings at the band edges", "method": {"name": "r²SCAN with spin–orbit coupling", "program": "dft", "known_error": "In our tests on 11 semiconductors with no atom heavier than tellurium, r²SCAN's split-off energies were typically 5% under the measured ones (in Carrier and Wei, arXiv:cond-mat/0403409), while its gaps are usually too narrow, and its spin splittings have had only one test against measurement (Sakano et al., arXiv:1205.3005)."}, "notes": ["The bands, and so the gap, were made self-consistent with spin–orbit coupling, with no atom moved.", "The crystal has an inversion, which with time reversal keeps every level twofold, so no band's spins are split.", "Coordinates of k are in the reciprocal axes of the conventional cell."], "caution": "The crystal's structure or ground state is in some doubt; see the notes after the results.", "structure": {"cell": {"a": 9.629, "b": 14.853, "c": 9.802, "beta": 112.91}, "sites": [["C", "8f", 0.0036, 0.0953, 0.4741], ["C", "8f", 0.0877, 0.0591, 0.9494], ["C", "8f", 0.0983, 0.0305, 0.4288], ["C", "8f", 0.1228, 0.3771, 0.4214], ["C", "8f", 0.1236, 0.3574, 0.6759], ["C", "8f", 0.2167, 0.3613, 0.5834], ["H", "8f", 0.0423, 0.3222, 0.3802], ["H", "8f", 0.0602, 0.4402, 0.407], ["H", "8f", 0.0445, 0.3014, 0.6379], ["H", "8f", 0.0593, 0.4196, 0.6635], ["H", "8f", 0.191, 0.3799, 0.3548], ["H", "8f", 0.1939, 0.3472, 0.7926], ["H", "8f", 0.2126, 0.1982, 0.3993], ["O", "8f", 0, 0.1747, 0.4415], ["O", "8f", 0.1816, 0.0603, 0.3581], ["Cl", "8f", 0.1898, 0.1354, 0.8949]], "relaxed_in": "r²SCAN+rVV10", "starting_structure": "a measured one from the Crystallography Open Database"}, "values": {"r²SCAN_gap_without_the_coupling_eV": 1.6, "r²SCAN_gap_with_the_coupling_eV": 1.6, "valence_top_at": "zone-boundary point k = (0.5, 0.5, 0)", "conduction_bottom_at": "Γ", "valence_spin_splitting_meV": 0, "valence_spin_splitting_coefficient_α_eV_Å": 0, "conduction_spin_splitting_meV": 0, "conduction_spin_splitting_coefficient_α_eV_Å": 0}, "ground_state": {"method": "r²SCAN+rVV10", "program": "dft", "energy_above_hull_meV_per_atom": 267, "magnetic_order": "none"}, "notes_on_the_results": {"notes": ["Without the coupling, neither edge is a threefold level that lies clear of the other bands, so no split-off energy is given.", "The remaining notes are on the crystal's structure and ground state.", "Its volume ends 8% smaller and its cell's a ends 6% shorter than in the measured structure from which it began. The calculation leaves out thermal and zero-point expansion.", "In our tests on crystals of molecules, so narrow a gap in r²SCAN+rVV10 was typically 25 to 40% narrower than HSE06's, which may itself be too narrow."]}, "run_times": {"this_property": ["r²SCAN single point, 2 runs (64 atoms): 8 s (3×3×3 k-mesh) and 15 s (64 k-points) on 16 vCPUs (AMD EPYC).", "r²SCAN single point with band energies, 2 runs (64 atoms, 3×3×3 k-mesh): 18 s (bands at 44 k-points) and 21 s (bands at 57 k-points) on 16 vCPUs (AMD EPYC).", "r²SCAN+SOC single point with band energies (64 atoms, 3×3×3 k-mesh, with a search for the band edges over many further k-points): 44 s on 16 vCPUs (AMD EPYC).", "Together these used 28 vCPU-minutes."]}}